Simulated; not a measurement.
{"formula": "ZnSnSb2", "space_group": "P-4m2", "property": "relaxed structure and formation energy", "method": {"name": "r²SCAN+rVV10", "program": "dft", "known_error": "On compounds with a large volume per atom in our tests, it missed measured formation enthalpies by 0.06 eV per atom and volumes by 1.7% on average. Its competing phases and elements may have used one too. Put on one zero, their energies agreed within 0.13 meV per atom in nine of ten, but about one magnetic run in fifty ended in another state."}, "notes": ["A learned potential took the relaxation's first steps, and DFT finished it. No distortion of lower symmetry was looked for, except any that an order of spins or orbitals brings, so the crystal may be unstable against one.", "The values with spin–orbit coupling rest on a further run, with no atom moved. All the others leave it out.", "The hull is built from a list of measured and predicted phases of these elements, in the same method. Most of those were relaxed by a learned potential and then loosely by DFT, which in a few left the potential's cell as it was.", "The formation energy is relative to hcp Zn, grey Sn and rhombohedral Sb.", "The relaxed crystal is itself among the listed phases, one from the Materials Project."], "caution": "Some of these results are doubtful; see the notes after them.", "values": {"formation_energy_eV_per_atom": -0.079, "energy_above_hull_meV_per_atom": 0, "cohesive_energy_eV_per_atom": 2.76, "band_gap_eV": 0.0, "states_at_fermi_level_per_eV_per_atom": 0.02, "unenhanced_sommerfeld_coefficient_mJ_per_K2_per_mol_of_atoms": 0.05, "density_g_per_cm3": 5.72, "volume_Å3_per_atom": 31.05, "magnetic_order": "none", "formation_energy_with_spin_orbit_eV_per_atom": -0.079, "band_gap_with_spin_orbit_eV": 0.0, "states_at_fermi_level_with_spin_orbit_per_eV_per_atom": 0.03, "dimensions_of_bonding": 3, "is_polar": false, "nearest_neighbours_Å": {"Zn–Sb": 2.63, "Sn–Sb": 2.83}, "neighbours": {"Zn": "4 Sb at 2.63 Å [tetrahedron, angles 106 to 116°]", "Sn": "4 Sb at 2.83 Å [tetrahedron, angles 104 to 112°]", "Sb": "2 Zn at 2.63 Å and 2 Sn at 2.83 Å"}, "lowest_mixture_of_other_formulas": [{"formula": "ZnSb2", "space_group": "P2_1/c", "share_of_atoms": 0.75, "formation_energy_eV_per_atom": -0.056, "structure_is_by_analogy": true}, {"formula": "Sn", "share_of_atoms": 0.25}], "energy_above_that_mixture_meV_per_atom": -37}, "measured": ["Measured on ZnSnSb2 (chalcopyrite, I-42d): band gap 0.4 eV.", "Measured on ZnSnSb2 (I-42d): band gap 0.4 eV.", "Measured on ZnSnSb2 (sphalerite, F-43m): density 5.67 g/cm³.", "Measured on ZnSnSb2 (phase not stated): density 5.67 g/cm³ (298 K, X-ray)."], "structure": {"cell": {"a": 4.46, "c": 6.243}, "sites": [["Zn", "1a", 0, 0, 0], ["Sn", "1c", 0.5, 0.5, 0.5], ["Sb", "2g", 0, 0.5, 0.2222]], "relaxed_in": "r²SCAN+rVV10", "before_relaxation": {"source": "a calculated one from the Materials Project", "space_group": "P-4m2", "cell": {"a": 4.486, "c": 6.276}, "sites": [["Zn", "1a", 0, 0, 0], ["Sn", "1c", 0.5, 0.5, 0.5], ["Sb", "2g", 0, 0.5, 0.2224]]}}, "notes_on_the_results": {"notes": ["The states at the Fermi level are averaged over about 0.1 eV. The mesh of k-points doesn't resolve so few, so they and the Sommerfeld coefficient are only rough.", "Another structure of this formula, one from the Materials Project in space group I-42d, lies 3 meV per atom below the crystal, which counts as a tie, and has nearly the same volume.", "No moments survive from a start with parallel spins.", "It has no gap, as the valence and conduction bands overlap, by at least 0.14 eV.", "With spin–orbit coupling it has no gap, as the valence and conduction bands overlap by at least 0.19 eV. Without it there is none, as they overlap by at least 0.14 eV. The two overlaps come from different k-points, so a change in them needn't all be the coupling's.", "Its bands, in r²SCAN+rVV10, touch or overlap only slightly, and that functional can close a real gap."]}, "run_times": {"relaxation_and_ground_state": ["The learned potential PET-MAD, first guess at the structure, which DFT may not use (4 atoms): 13 s on 4 vCPUs (Intel Xeon).", "r²SCAN+rVV10 single point, 3 runs (4 atoms): from 6 s (256 k-points, light settings) to 14 s (256 k-points, spin-polarised, light settings) on 4 vCPUs (AMD EPYC), summing to 32 s.", "r²SCAN+rVV10 relaxation (4 atoms, 294 k-points, 5 steps): 14 s on 4 vCPUs (AMD EPYC).", "r²SCAN+rVV10 relaxation (4 atoms, 1,694 k-points, 3 steps): 12 s on 16 vCPUs (AMD EPYC).", "r²SCAN+rVV10 single point with band energies, 2 runs (4 atoms, 392 k-points): 10 s (bands at 7 k-points) and 26 s (bands at 186 k-points) on 4 vCPUs.", "r²SCAN+rVV10 single point with band energies (4 atoms, 392 k-points, bands at 531 k-points): 13 s on 16 vCPUs (AMD EPYC).", "r²SCAN+rVV10 single point with density of states (4 atoms, 1,521 k-points): 59 s on 4 vCPUs (Intel Xeon).", "r²SCAN+rVV10+SOC single point with density of states (4 atoms, 1,521 k-points): 24 s on 16 vCPUs (AMD EPYC).", "r²SCAN+rVV10+SOC single point with band energies (4 atoms, 1,521 k-points, bands at 10 k-points): 14 s on 16 vCPUs (AMD EPYC).", "Together these used 27 vCPU-minutes."]}}